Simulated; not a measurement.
{"formula": "Ag2InTe3", "space_group": "Cc", "property": "Bader charges", "method": {"name": "r²SCAN+rVV10, with Bader's analysis of the density", "program": "our DFT code", "known_error": "In our tests on over 100 crystals, our DFT code's and VASP's mean charges of an element differed by 0.01 e in the median, and by about 0.3 e at most, in perchlorates, where our DFT code's match a calculation with all the electrons."}, "notes": ["Sites are numbered by element in the order of the structure's list, and are given only where an element's atoms differ by 0.05 e or more.", "A Bader charge is not an oxidation state: in a salt it's usually smaller, and in an alloy it also counts how the atoms share the space.", "Our own script averages the atoms' charges, and gives any maximum of the density on a bond between two like atoms of a non-metal or metalloid to those atoms.", "Electrons between the atoms, as in an electride, count as an atom's unless the density has a maximum there.", "The values leave out spin–orbit coupling."], "values": {"mean_charges_e": {"Ag": 0.13, "In": 0.8, "Te": -0.35}, "charges_of_unlike_sites_e": {"Te1": -0.44, "Te2": -0.31, "Te3": -0.31}, "mean_basin_volumes_Å3": {"Ag": 24.8, "In": 24.8, "Te": 39.8}}, "structure": {"cell": {"a": 7.84, "b": 13.527, "c": 7.717, "beta": 108.72}, "sites": [["Ag", "4a", 0, 0.0818, 0], ["Ag", "4a", 0.0113, 0.2522, 0.5018], ["In", "4a", 0.0159, 0.4131, 0.0125], ["Te", "4a", 0.3744, 0.0845, 0.126], ["Te", "4a", 0.3781, 0.2546, 0.6298], ["Te", "4a", 0.3901, 0.4141, 0.1281]], "relaxed_in": "r²SCAN+rVV10", "starting_structure": "a calculated one from the Alexandria database"}, "ground_state": {"method": "r²SCAN+rVV10", "program": "our DFT code", "energy_above_hull_meV_per_atom": 56, "magnetic_order": "none"}, "run_times": {"this_property": ["Our DFT code, r²SCAN+rVV10 single point with Bader charges (12 atoms, 294 k-points): 37 s on 16 vCPUs (AMD EPYC)."]}}